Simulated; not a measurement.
{"material": "amorphous Hf₄₇Ta₃₇W₁₆ oxide", "family": "optical oxide films and glasses", "design": {"base": "Hf", "second": "Ta", "second_percent": 37, "third": "W", "third_percent": 16, "fourth": null, "fourth_percent": 0}, "nominal_atomic_percent": {"Hf": 14.05, "O": 70.1, "Ta": 11.06, "W": 4.78}, "method": "The learned potential PET-MAD-S 1.6 cooled 6 melts of about 100 atoms (starting temperature 4300 to 4500 K) at 95 to 99 K/ps, with its pressure corrected to DFT's, to 45% of their starting temperature, and then to 300 K in a few ps. r²SCAN+rVV10 then relaxed each glass's atoms and volume at 0 K. Springs kept the hot anions from pairing. So fast a quench leaves more disorder than a real glass has, and the composition may really crystallise or unmix. VASP then calculated the cells in r²SCAN+rVV10 at one k-point, without spin. A cell counts as relaxed if no force is over 0.15 eV/Å. A learned potential proposes how the ions follow a strain or a field, and directions in which it slides are pinned. That can leave one cell's modulus a fifth too high. The moduli are Voigt's averages, an upper bound. Neighbours are counted within 1.32 times the cation's usual distance to its three nearest anions, and their means are over the cations. The mean bond length averages each kind of bond's median. The formation energy is from the elements' crystals and molecules, whose runs had their own cutoff and k-meshes, with no correction. The electrons' responses are plain r²SCAN's. The spectrum is of independent electrons on a finer mesh, with the empty bands raised by HSE06's shift. Tauc's line is fitted where α is 30,000 to 200,000 per cm, and no gap is given where it ends well below the cells' lowest transitions. The index is at 633 nm, from ε∞ in a finite field, with that spectrum's dispersion.", "check_against_measurements": {"summary": "Against measurements on dense films and bulk glasses of oxides and oxynitrides, this method's mean error, and its root-mean-square error in a change, were: density 1% low and 5% (45 cases); Young's modulus 18% low and 21% (29 cases); index 1% high and 3% (34 cases); dielectric constant κ 3% low and 37% (76 cases); Tauc gap 13% low and 23% (31 cases, and 1 with no value). Over amorphous materials of all sorts, they were 1% high and 2% for 50 bond lengths, and 1% high and 13% for 53 coordination numbers. No formation energy or thermal conductivity was compared.", "properties": {"density": {"bar": "met", "least_change_taken_as_resolved": "12%"}, "Young's modulus": {"bar": "missed, with an error in a change of 21% (23% among films), against a bar of 11% and 64% for predicting no change", "least_change_taken_as_resolved": "26%"}, "refractive index": {"bar": "missed, with an error in a change of 4.1% among films, against a bar of 3.5% and 19% for predicting no change", "least_change_taken_as_resolved": "7%"}, "dielectric constant κ": {"bar": "missed, with an error in a change of 37% (45% among films), against a bar of 15% and 90% for predicting no change", "least_change_taken_as_resolved": "57%"}, "Tauc gap": {"bar": "missed, with an error in a change of 23%, against a bar of 9% and 39% for predicting no change", "least_change_taken_as_resolved": "26%"}, "mean bond length": {"bar": "missed, with an error in a change of 2.7% among films, against a bar of 2% and 22% for predicting no change", "least_change_taken_as_resolved": "4%"}, "mean coordination number": {"bar": "missed, with an error in a change of 13% (15% among films), against a bar of 10% and 69% for predicting no change", "least_change_taken_as_resolved": "17%"}}}, "density_g_per_cm3": {"mean": 7.814, "standard_error": 0.077, "cells": 6}, "youngs_modulus_gpa": {"mean": 91.228, "standard_error": 5.474, "cells": 5}, "refractive_index": {"mean": 2.047, "standard_error": 0.02, "cells": 4}, "static_dielectric_constant": {"mean": 16.754, "standard_error": 1.0, "cells": 4}, "tauc_gap_ev": {"mean": 4.254, "standard_error": 0.24, "cells": 4}, "mean_coordination": {"mean": 5.905, "standard_error": 0.07, "cells": 6}, "mean_bond_length_angstrom": {"mean": 2.015, "standard_error": 0.005, "cells": 6}, "formation_energy_ev_per_atom": {"mean": -3.147, "standard_error": 0.007, "cells": 6}, "reuss_lower_bound_on_youngs_modulus_gpa": 78.856, "neighbours": {"Hf": {"O": {"number": 6.286, "median_distance_angstrom": 2.098}}, "O": {"Hf": {"number": 1.257, "median_distance_angstrom": 2.098}, "Ta": {"number": 0.907, "median_distance_angstrom": 1.971}, "W": {"number": 0.352, "median_distance_angstrom": 1.832}}, "Ta": {"O": {"number": 5.773, "median_distance_angstrom": 1.971}}, "W": {"O": {"number": 5.103, "median_distance_angstrom": 1.832}}}, "spectrum": {"note": "Near and below the gap it includes the defect states that so fast a quench leaves.", "photon_energy_ev": [3.3, 3.8, 4.3, 4.8, 5.3, 5.8, 6.3, 6.8, 7.3], "epsilon_2": [0.0, 0.0, 0.068, 0.374, 1.135, 2.3, 3.623, 4.46, 4.53]}, "notes_on_the_results": {"remarks": ["Cell 6 gave no elastic constants. They came out unstable, which this method's noise can cause.", "HSE06's highest filled and lowest empty levels at Γ, which may be a defect's, lie 4.02, 4.37, 4.25, 4.57 eV apart in the cells. It puts the six levels on each side of the gap 1.06 eV further apart, on average, than r²SCAN does.", "Tauc's line is fitted to the cells' mean r²SCAN spectrum of independent electrons, raised by that much, where α is 30,000 to 200,000 cm⁻¹. α first reaches 10,000 cm⁻¹ at 4.45 eV and 100,000 cm⁻¹ at 5.25 eV.", "The cells' own indices are 2.085, 2.057, 2.057, 1.989, and those cells' mean density is 7.784 g/cm³."]}, "run_times": ["melt and quench on the learned potential PET-MAD-S 1.6 (with VASP's single points, to correct its pressure), 6 runs (97 to 104 atoms): 8,355 to 15,419 s each on 4 vCPUs (AMD EPYC).", "r²SCAN+rVV10 relaxation in VASP, 6 runs (97 to 104 atoms): 431 to 1,634 s each on 16 vCPUs (AMD EPYC, Intel Xeon).", "r²SCAN response to a field in VASP, 4 runs (97 to 104 atoms): 2,169 to 3,752 s each on 16 vCPUs (AMD EPYC, Intel Xeon).", "r²SCAN response to a field in VASP (again, by damped steps, as the Born charges had missed their sum rule) (97 atoms): 3,104 s on 16 vCPUs (AMD EPYC).", "r²SCAN+rVV10 force constants in VASP, 4 runs (97 to 104 atoms): 596 to 820 s each on 16 vCPUs (AMD EPYC, Intel Xeon).", "r²SCAN+rVV10 elastic constants in VASP, 5 runs (97 to 104 atoms): 1,424 to 1,932 s each on 16 vCPUs (AMD EPYC, Intel Xeon).", "HSE06 levels in VASP, 4 runs (97 to 104 atoms): 266 to 383 s each on 16 vCPUs (AMD EPYC, Intel Xeon).", "r²SCAN optical spectrum in VASP, 4 runs (97 to 104 atoms): 764 to 1,155 s each on 16 vCPUs (AMD EPYC, Intel Xeon).", "r²SCAN+rVV10 elastic constants in VASP, with no result: 976 s on 16 vCPUs (Intel Xeon)."]}